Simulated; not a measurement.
{"formula": "InAl11O17", "space_group": "P6_3/mmc", "property": "dielectric response", "method": {"name": "r²SCAN perturbation theory, at 0 K", "program": "dft", "known_error": "In our tests against measurements, in r²SCAN, electronic permittivities of main-group and closed-shell compounds were typically 4% too high (65 crystals), and static ones under 20 were 4% off (85, mostly measured at room temperature)."}, "notes": ["The indices and the reflectance, at normal incidence, hold well below the gap and above the vibrations, and the polarisability is by Clausius and Mossotti's relation. A single permittivity is a mean over directions, and the single index and the reflectance follow from the mean electronic permittivity. The principal indices are listed lowest first, and the birefringence is their spread.", "Tensors have x along a and y in the plane of a and b, and a Born tensor is that of the atom at its site's listed position, with a row for each direction of the field. An element's sites are numbered in the structure's order.", "The listed frequencies are harmonic, at Γ and transverse, with each degenerate set given once. Stability away from Γ wasn't calculated.", "The remaining notes are on the crystal's structure and ground state.", "The gap in r²SCAN is typically 20 to 30% too narrow, by our tests."], "structure": {"cell": {"a": 5.597, "c": 22.855}, "sites": [["In", "2c", "1/3", "2/3", 0.25], ["Al", "2a", 0, 0, 0], ["Al", "4f", "1/3", "2/3", 0.5247], ["Al", "4f", "1/3", "2/3", 0.6752], ["Al", "12k", 0.1673, 0.3346, 0.1053], ["O", "2d", "1/3", "2/3", 0.75], ["O", "4e", 0, 0, 0.1396], ["O", "4f", "1/3", "2/3", 0.0548], ["O", "12k", 0.157, 0.314, 0.5491], ["O", "12k", 0.4985, 0.997, 0.1436]], "relaxed_in": "r²SCAN", "starting_structure": "a calculated one from the Materials Project"}, "values": {"static_permittivity": 14.5, "electronic_permittivity": 3.07, "ionic_permittivity": 11.4, "refractive_index": 1.75, "principal_refractive_indices": [1.746, 1.746, 1.763], "birefringence": 0.016, "reflectance_below_the_gap": 0.075, "electronic_polarisability_Å3_per_formula_unit": 30.2, "static_permittivity_tensor": [[11.3, 0, 0], [0, 11.3, 0], [0, 0, 20.8]], "electronic_permittivity_tensor": [[3.05, 0, 0], [0, 3.05, 0], [0, 0, 3.11]], "born_charges_e": [{"site": "In", "mean": 1.96, "tensor": [[1.44, 0, 0], [0, 1.44, 0], [0, 0, 3.01]]}, {"site": "Al1", "mean": 2.87, "tensor": [[2.79, 0, 0], [0, 2.79, 0], [0, 0, 3.02]]}, {"site": "Al2", "mean": 2.93, "tensor": [[2.9, 0, 0], [0, 2.9, 0], [0, 0, 2.98]]}, {"site": "Al3", "mean": 2.73, "tensor": [[2.7, 0, 0], [0, 2.7, 0], [0, 0, 2.79]]}, {"site": "Al4", "mean": 2.86, "tensor": [[2.82, 0, 0], [0, 3.09, 0.19], [0, 0.31, 2.67]]}, {"site": "O1", "mean": -1.96, "tensor": [[-1.69, 0, 0], [0, -1.69, 0], [0, 0, -2.49]]}, {"site": "O2", "mean": -1.79, "tensor": [[-1.96, 0, 0], [0, -1.96, 0], [0, 0, -1.46]]}, {"site": "O3", "mean": -2.01, "tensor": [[-1.87, 0, 0], [0, -1.87, 0], [0, 0, -2.28]]}, {"site": "O4", "mean": -2.0, "tensor": [[-1.85, 0, 0], [0, -2.19, 0.16], [0, 0.04, -1.95]]}, {"site": "O5", "mean": -1.96, "tensor": [[-1.75, 0, 0], [0, -2.14, -0.07], [0, -0.15, -1.99]]}], "infrared_active_frequencies_cm-1": [44, 61, 174, 222, 270, 306, 310, 336, 352, 371, 433, 454, 460, 508, 521, 559, 600, 631, 657, 675, 709, 720, 724, 756, 769, 851, 1028], "permittivity_that_each_adds": [2.12, 4.61, 0.12, 0.2, 0.06, 0.44, 0.01, 0.26, 0.42, 0.69, 0.3, 0.06, 0.0, 0.01, 0.29, 0.06, 0.49, 0.44, 0.13, 0.23, 0.08, 0.06, 0.18, 0.11, 0.01, 0.0, 0.01], "other_optical_frequencies_cm-1": [40, 45, 93, 102, 114, 119, 186, 196, 214, 214, 216, 226, 226, 256, 268, 272, 272, 300, 303, 303, 311, 311, 315, 318, 320, 325, 334, 334, 345, 350, 352, 359, 359, 371, 377, 377, 418, 430, 435, 455, 460, 469, 469, 508, 542, 544, 555, 556, 559, 571, 582, 583, 583, 583, 598, 602, 608, 609, 609, 623, 626, 627, 631, 636, 666, 666, 674, 675, 699, 703, 716, 719, 719, 719, 754, 755, 756, 764, 765, 767, 792, 793, 857, 867, 887, 888, 1043], "highest_polar_longitudinal_frequency_cm-1": 1043}, "ground_state": {"method": "r²SCAN", "program": "dft", "energy_above_hull_meV_per_atom": 38, "magnetic_order": "none"}, "notes_on_the_results": {"notes": ["Of the 11.4 that the ions add to the mean permittivity, 4.61 comes from the vibration at 61 cm⁻¹ (kinetic energy 82% In and 13% O) and 2.12 from that at 44 cm⁻¹ (82% In). The polar vibrations' mean frequency, weighted by what each adds and taken over inverse squares, is 70 cm⁻¹.", "The lowest optical vibration's kinetic energy is 99% In, and the highest one's 75% O and 25% Al.", "The structure's symmetry forbids piezoelectricity."]}, "run_times": {"this_property": ["r²SCAN DFPT Γ-point phonons, permittivity and Born charges with their ground state (58 atoms, 16 k-points, further k-points of its own for the field's response): 2.4 min on 16 vCPUs (AMD EPYC)."]}}